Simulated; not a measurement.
{"fragment": "I", "formula": "I", "covered_by": "(EtCp)*, 3 in the cell, or 1.9 a nm²", "abbreviations": {"EtCp": "ethylcyclopentadienyl, C7H9"}, "face": "CoSi(100)", "about": "Part of a network of reactions for the thermal atomic layer deposition of CoSi on itself. The slab was cut from the crystal at rev-vdW-DF2's lattice (a = 4.419 Å), and is 7.5 Å thick, with its lowest 50% of atoms held and Co and Si outermost. In rev-vdW-DF2 it had the lowest surface energy, by only 1 to 3%, of 29 endings of 6 low-index faces that aren't polar, each in its smallest cell, at chemical potentials midway between those of the film's equilibria with its two neighbouring solids. In rev-vdW-DF2's tests of this slab with Cl, CO and an adatom, a finer k-mesh than the energies' moved an energy of adsorption by up to 0.008 eV (0.5%), a wider cell (where the site was the same) by 0.005 eV (0.3%), and more held layers by 0.01 eV (0.7%), where the percentages are of those energies' mean size. The clean slab has no moment in rev-vdW-DF2, but r²SCAN+rVV10 has a magnetic state that is 20 meV an atom lower, which isn't used.", "method": "Plane-wave PAW DFT in our DFT code. rev-vdW-DF2 made the structures and vibrations, from starts that learned potentials proposed, and r²SCAN+rVV10, optB88-vdW and RPBE are single points on those structures. optB88-vdW is close kin to rev-vdW-DF2, so their agreement shows little. RPBE has no dispersion, so it binds large fragments too weakly, to the slab and to each other. A star marks what is adsorbed. Energies are electronic, with no zero-point energy unless they say so. PET-MAD ran with D3 dispersion. The slab is Co64Si64, with its lowest 64 atoms held, in a cell of 1.56 nm² by 25 Å, with a dipole correction. Its k-mesh is 2×2 shifted for structures and 2×2 shifted for energies, which are extrapolated from a Gaussian smearing of 0.2 eV. Each energy had a search for lower electronic states. rev-vdW-DF2's also tested for a magnet, and the other methods have spin only where it found one. In a bond or a structure the slab's atoms are marked (s) and the layer's (l), and z is from the slab's highest atom under the layer alone. Atoms count as bonded within 1.22 times the sum of their covalent radii plus 0.1 Å, and hollows of different stacking aren't told apart. Wavenumbers are with the slab held still, so by the reduced mass the stretch of a bond to one of its atoms is too low, by up to about half where that atom is much the lighter. The layer is held still too, so the stretch of a heavy atom's bond to one of its light atoms can be several times too low. The layer's copies are spectators, and whatever the equation names is added to them. Every structure has that same count, which stay whole on the slab but are arranged anew, and its energy is taken against the layer alone, as its own search arranged it, which needn't be the lowest way. What is added can squeeze the spectators into the rest of a small cell, which can cost more than on a wide face at this coverage. Only a metal atom that is added, bare or in a complex, may bond to spectators, and not if one of its ligands is their like. Any other bond to one counts as another species, and so as another step. Whether such a layer would form, or last at a process's temperature, isn't tested here.", "the_layer_alone_in_rev-vdW-DF2": {"copies_by_their_bonds": {"C to 1 Co (×2); C to 1 Si": 3}}, "known_errors": ["Against 9 binding energies of H, O and small molecules on Ru, Rh and Ir, derived from measurements, the mean absolute error was 0.33 eV (29% of the mean size) in rev-vdW-DF2, 0.49 (43%) in r²SCAN+rVV10, 0.33 (29%) in optB88-vdW and 0.29 (25%) in RPBE. In rev-vdW-DF2, all of them were too strong. RPBE's error is mostly that of NH₃ and two alkanes, which it binds too weakly or not at all. In rev-vdW-DF2, 7 differences between them of over 0.2 eV (0.61 on average) were 25% off, and 100% had the right sign. So rev-vdW-DF2 missed our pass mark (0.2 eV and 25%, with differences under 50% off and 85% right in sign). Trends between faces are barely tested. No measured case had a halogen, a precursor or a large ligand, or was on Mo or a compound.", "That check is of clean faces. Among spectators only two values were checked, water's binding among O on Ru and CO's barrier to burning among O on Rh (with 0.44 of a layer, against the measured 0.5), and the mean absolute error was 0.18 eV (20% of the mean size) in rev-vdW-DF2, 0.33 (37%) in r²SCAN+rVV10, 0.18 (21%) in optB88-vdW and 0.27 (30%) in RPBE. These are too few for a pass.", "A lower arrangement may exist. A fragment that is no step's reactant has seldom had such a start.", "Of 161 random states and tops on covered faces, a search twice as long from another seed found one lower by over 0.1 eV for 29 (18%), by 1.12 eV at most, and only a higher one for 25. It found one for 1 of the 2 that had none.", "In 14 random cases with no spin in the narrower cells, VASP's r²SCAN+rVV10 gave the saddles' heights over their two ends within 0.008 eV of this program's on average (1.0% of their mean size), and 0.04 eV at worst."], "search": "The learned potential PET-MAD relaxed 72 starts, and then 32 changes to the lowest. Another learned potential relaxed the lowest again. DFT relaxed 4 of the proposed structures.", "reaction": "I(g) → I*", "its_energy_eV": {"covered": {"rev-vdW-DF2": -2.82, "r²SCAN+rVV10": -2.92, "optB88-vdW": -2.85, "RPBE": -2.09, "range": "0.83 eV, 31% of their mean size (0.10 eV without RPBE)", "signs": "agree"}, "clean": {"rev-vdW-DF2": -2.7, "r²SCAN+rVV10": -2.79, "optB88-vdW": -2.69, "RPBE": -2.19}}, "rise_from_the_clean_face_eV": {"rev-vdW-DF2": -0.11, "r²SCAN+rVV10": -0.13, "optB88-vdW": -0.16, "RPBE": 0.1, "range": "0.26 eV, 208% of their mean size (0.05 eV without RPBE)", "signs": "differ, but only by RPBE's"}, "in_rev-vdW-DF2": {"bonded": "I to 1 Co", "bonded_on_the_clean_face": "I to 1 Co and 1 Si", "bonds_to_the_slab_Å": {"I1–Co(s)": [2.57]}, "bader_charge_e": -0.41, "work_function_eV": {"the_layer_alone": 4.06, "with_it": 4.34}, "wavenumbers_cm-1": "20 56 112", "to_the_nearest_spectators_Å": ["I1–H(l) 2.91", "I1–H(l) 2.93", "I1–H(l) 3.67"], "structure_Å": "I1 0.00 0.00 2.50; Co(s) 0.11 -0.09 -0.06; H(l) -2.14 -1.96 2.39; H(l) 2.26 1.82 2.09; H(l) -1.69 3.25 2.29"}, "notes": ["Some of the clean face's values are from a cell of another width."], "run_times": ["a search for a fragment's layers with the learned potential PET-MAD (288 atoms): 15,707 s on 16 vCPUs (AMD EPYC).", "anneals by molecular dynamics, and relaxations with a learned potential, and not DFT (176 atoms): 137 s on one shared H100.", "relaxations with a learned potential, and not DFT, 2 runs (176 to 177 atoms): 2 s each on one shared H100.", "rev-vdW-DF2 relaxation of a slab in our DFT code, 8 runs (176 to 177 atoms): 297 to 727 s each on 16 vCPUs (AMD EPYC, Intel Xeon).", "rev-vdW-DF2 single point on a slab in our DFT code, with a search for lower electronic states, 4 runs (176 to 177 atoms): 99 to 3,667 s each on 16 vCPUs (AMD EPYC, Intel Xeon).", "a search for a fragment's poses with the learned potential PET-MAD (129 atoms): 122 s on 16 vCPUs (Intel Xeon).", "a search for a fragment's poses among spectators with the learned potential PET-MAD (177 atoms): 1,136 s on 16 vCPUs (Intel Xeon).", "r²SCAN+rVV10 single point on a slab in our DFT code, with a search for lower electronic states, 2 runs (176 to 177 atoms): 273 to 368 s each on 16 vCPUs (AMD EPYC, Intel Xeon).", "optB88-vdW single point on a slab in our DFT code, with a search for lower electronic states, 2 runs (176 to 177 atoms): 111 to 175 s each on 16 vCPUs (Intel Xeon).", "RPBE single point on a slab in our DFT code, with a search for lower electronic states, 2 runs (176 to 177 atoms): 40 to 51 s each on 16 vCPUs (AMD EPYC).", "rev-vdW-DF2 force constants of an adsorbate by finite differences in our DFT code (177 atoms): 182 s on 16 vCPUs (AMD EPYC)."]}